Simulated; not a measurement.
{"formula": "Pb5(AsO4)3Cl", "space_group": "P6_3/m", "property": "elastic stiffness", "method": {"name": "r²SCAN, from the stresses under small strains with the atoms relaxed, at 0 K", "program": "dft", "known_error": "In our tests of r²SCAN on semiconductors and insulators without moments, the bulk modulus was typically 6% from the measured one (167 crystals), and the shear modulus 4%, mostly too high (57)."}, "notes": ["The values leave out spin–orbit coupling.", "The remaining notes are on the crystal's structure and ground state.", "The gap in r²SCAN is typically 20 to 30% too narrow, by our tests.", "With spin–orbit coupling a gap in r²SCAN is usually too narrow, so it needn't be nearer the real one than the gap without."], "caution": "Some of these results are doubtful; see the notes after them.", "values": {"bulk_modulus_GPa": null, "shear_modulus_GPa": null, "young_modulus_GPa": null, "poisson_ratio": null, "elastically_stable": null, "elastic_constants_GPa": null, "density_g_per_cm3": 7.25}, "measured": ["Measured: density 7.1 g/cm³ (mimetite, specific gravity).", "Measured: density 7.17 g/cm³ (mimetite).", "Measured: density 7.2 g/cm³ (mimetesite)."], "structure": {"cell": {"a": 10.334, "c": 7.372}, "sites": [["Pb", "4f", "1/3", "2/3", 0.0062], ["Pb", "6h", 0.2561, 0.0159, 0.25], ["As", "6h", 0.4102, 0.382, 0.25], ["O", "6h", 0.1585, 0.662, 0.25], ["O", "6h", 0.5185, 0.1198, 0.25], ["O", "12i", 0.092, 0.3594, 0.5673], ["Cl", "2b", 0, 0, 0]], "relaxed_in": "r²SCAN", "starting_structure": "a measured one from the Crystallography Open Database"}, "ground_state": {"method": "r²SCAN", "program": "dft", "energy_above_hull_meV_per_atom": 0, "magnetic_order": "none"}, "notes_on_the_results": {"notes": ["A strain of about 1% moves atoms by up to 0.31 Å, too far for the stresses to be taken as linear in it, so there are no reliable elastic constants. The crystal is very soft along that motion, or unstable. Atoms of the site O3, counting that element's sites in the structure's order, move furthest, one of them roughly along [011], under the strain ε₁ = +0.2%, ε₂ = +0.8%, ε₄ = +0.7%, ε₅ = +1.3%, ε₆ = −0.9% (x along a and y in the plane of a and b).", "A linear fit to the stresses all the same gives, in GPa, C₁₁ = 73.4, C₁₂ = 34.4, C₁₃ = 40.7, C₃₃ = 107, C₄₄ = 21.4 (atoms relaxed under strains of about 1%, x along a and y in the plane of a and b). Hill's mean of those gives a bulk modulus of 52.8 GPa and a shear modulus of 21.4 GPa. These numbers may be far off, and don't count as results.", "The remaining notes are on the crystal's structure and ground state.", "The ground state's band edges weren't searched for again with spin–orbit coupling, so its gap with that may be too wide."]}, "run_times": {"this_property": ["r²SCAN relaxation in a fixed cell for the elastic constants, 4 runs (42 atoms, 36 k-points): from 27 s (6 steps) to 2.2 min (13 steps) on 16 vCPUs (AMD EPYC), summing to 4.8 min."]}}